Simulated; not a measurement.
{"formula": "C13H14ClN3O3Pt", "space_group": "P-1", "property": "electric field gradients and quadrupole couplings", "method": {"name": "r²SCAN+rVV10", "program": "dft", "known_error": "In our tests on 74 crystals, 83 quadrupole couplings of various elements lay typically 10% from the measured ones, and within 25% four times in five, though small ones can be far off."}, "notes": ["The gradients are for atoms at rest. Vzz is the tensor's principal value of largest size. A coupling is the size of eQVzz/h, for the isotope's tabulated quadrupole moment Q (Stone, IAEA, INDC(NDS)-0833, 2021). A site's number counts its element's sites in the structure's order.", "Spin–orbit coupling is left out, which can move the gradients at and beside Pt. In our tests it moved some heavy elements' by next to nothing, and Bi's in Bi₂Se₃ by over half.", "Our tests had no ²H, and no ¹⁴N in a molecule. Where water or a CH₃, NH₃ or NH₄ group turns, a measured coupling is an average, and can be far smaller.", "The remaining notes are on the crystal's structure and ground state.", "In a crystal of molecules, the gap in r²SCAN+rVV10 was typically 35 to 45% narrower than by G₀W₀ in our tests."], "caution": "Some of these results are doubtful; see the notes after them.", "values": {"sites": {"N1": {"Vzz_1e21_V_per_m2": 3.08, "asymmetry": 0.21, "isotope": "14N", "quadrupole_coupling_size_MHz": 1.52, "highest_NQR_line_MHz": 1.22}, "N2": {"Vzz_1e21_V_per_m2": -9.91, "asymmetry": 0.83, "isotope": "14N", "quadrupole_coupling_size_MHz": 4.9, "highest_NQR_line_MHz": 4.68}, "N3": {"Vzz_1e21_V_per_m2": 6.55, "asymmetry": 0.18, "isotope": "14N", "quadrupole_coupling_size_MHz": 3.23, "highest_NQR_line_MHz": 2.57}, "H1": {"Vzz_1e21_V_per_m2": 2.88, "asymmetry": 0.09, "isotope": "2H", "quadrupole_coupling_size_MHz": 0.199, "highest_NQR_line_MHz": 0.153}, "H2": {"Vzz_1e21_V_per_m2": 2.81, "asymmetry": 0.07, "isotope": "2H", "quadrupole_coupling_size_MHz": 0.194, "highest_NQR_line_MHz": 0.149}, "H3": {"Vzz_1e21_V_per_m2": 3.91, "asymmetry": 0.12, "isotope": "2H", "quadrupole_coupling_size_MHz": 0.27, "highest_NQR_line_MHz": 0.211}, "H4": {"Vzz_1e21_V_per_m2": 2.75, "asymmetry": 0.06, "isotope": "2H", "quadrupole_coupling_size_MHz": 0.19, "highest_NQR_line_MHz": 0.145}, "H5": {"Vzz_1e21_V_per_m2": 2.86, "asymmetry": 0.09, "isotope": "2H", "quadrupole_coupling_size_MHz": 0.197, "highest_NQR_line_MHz": 0.152}, "H6": {"Vzz_1e21_V_per_m2": 2.32, "asymmetry": 0.28, "isotope": "2H", "quadrupole_coupling_size_MHz": 0.16, "highest_NQR_line_MHz": 0.132}, "H7": {"Vzz_1e21_V_per_m2": 3.5, "asymmetry": 0.13, "isotope": "2H", "quadrupole_coupling_size_MHz": 0.242, "highest_NQR_line_MHz": 0.189}, "H8": {"Vzz_1e21_V_per_m2": 2.72, "asymmetry": 0.09, "isotope": "2H", "quadrupole_coupling_size_MHz": 0.188, "highest_NQR_line_MHz": 0.145}, "H9": {"Vzz_1e21_V_per_m2": 2.63, "asymmetry": 0.07, "isotope": "2H", "quadrupole_coupling_size_MHz": 0.182, "highest_NQR_line_MHz": 0.14}, "H10": {"Vzz_1e21_V_per_m2": 2.69, "asymmetry": 0.12, "isotope": "2H", "quadrupole_coupling_size_MHz": 0.186, "highest_NQR_line_MHz": 0.145}, "H11": {"Vzz_1e21_V_per_m2": 2.9, "asymmetry": 0.06, "isotope": "2H", "quadrupole_coupling_size_MHz": 0.201, "highest_NQR_line_MHz": 0.153}, "H12": {"Vzz_1e21_V_per_m2": 2.64, "asymmetry": 0.09, "isotope": "2H", "quadrupole_coupling_size_MHz": 0.183, "highest_NQR_line_MHz": 0.141}, "H13": {"Vzz_1e21_V_per_m2": 2.85, "asymmetry": 0.07, "isotope": "2H", "quadrupole_coupling_size_MHz": 0.197, "highest_NQR_line_MHz": 0.151}, "H14": {"Vzz_1e21_V_per_m2": 2.92, "asymmetry": 0.11, "isotope": "2H", "quadrupole_coupling_size_MHz": 0.202, "highest_NQR_line_MHz": 0.157}, "Pt": {"Vzz_1e21_V_per_m2": null}, "C1": {"Vzz_1e21_V_per_m2": 2.06, "asymmetry": 0.68}, "C2": {"Vzz_1e21_V_per_m2": -3.0, "asymmetry": 0.59}, "C3": {"Vzz_1e21_V_per_m2": -2.19, "asymmetry": 0.17}, "C4": {"Vzz_1e21_V_per_m2": 3.78, "asymmetry": 0.06}, "C5": {"Vzz_1e21_V_per_m2": 2.3, "asymmetry": 0.07}, "C6": {"Vzz_1e21_V_per_m2": -2.09, "asymmetry": 0.71}, "C7": {"Vzz_1e21_V_per_m2": 4.25, "asymmetry": 0.14}, "C8": {"Vzz_1e21_V_per_m2": 2.57, "asymmetry": 0.28}, "C9": {"Vzz_1e21_V_per_m2": -3.19, "asymmetry": 0.44}, "C10": {"Vzz_1e21_V_per_m2": 1.08, "asymmetry": 0.8}, "C11": {"Vzz_1e21_V_per_m2": -2.82, "asymmetry": 0.15}, "C12": {"Vzz_1e21_V_per_m2": 2.26, "asymmetry": 0.3}, "C13": {"Vzz_1e21_V_per_m2": 1.59, "asymmetry": 0.39}, "O1": {"Vzz_1e21_V_per_m2": -13.9, "asymmetry": 0.82, "isotope": "17O", "quadrupole_coupling_size_MHz": 8.59, "highest_NQR_line_MHz": 2.34}, "O2": {"Vzz_1e21_V_per_m2": 17.7, "asymmetry": 0.8, "isotope": "17O", "quadrupole_coupling_size_MHz": 10.9, "highest_NQR_line_MHz": 2.99}, "O3": {"Vzz_1e21_V_per_m2": 12.9, "asymmetry": 0.15, "isotope": "17O", "quadrupole_coupling_size_MHz": 8.01, "highest_NQR_line_MHz": 2.39}, "Cl": {"Vzz_1e21_V_per_m2": 16.6, "asymmetry": 0.34, "Vzz_axis": "towards a neighbouring Pt", "isotope": "35Cl", "quadrupole_coupling_size_MHz": 32.9, "highest_NQR_line_MHz": 16.7}}}, "structure": {"cell": {"a": 8.419, "b": 8.541, "c": 10.289, "alpha": 66.91, "beta": 90.03, "gamma": 86.12}, "sites": [["N", "2i", 0.0777, 0.4491, 0.2189], ["N", "2i", 0.1668, 0.3381, 0.0595], ["N", "2i", 0.2424, 0.4852, 0.0011], ["H", "2i", 0.001, 0.9242, 0.7981], ["H", "2i", 0.0057, 0.4535, 0.6381], ["H", "2i", 0.0907, 0.1409, 0.867], ["H", "2i", 0.1595, 0.9446, 0.5883], ["H", "2i", 0.1597, 0.7039, 0.5045], ["H", "2i", 0.1771, 0.2503, 0.0121], ["H", "2i", 0.2462, 0.0283, 0.9369], ["H", "2i", 0.2662, 0.2807, 0.6327], ["H", "2i", 0.2964, 0.4443, 0.4622], ["H", "2i", 0.3391, 0.4112, 0.8504], ["H", "2i", 0.3317, 0.9618, 0.3824], ["H", "2i", 0.4626, 0.3167, 0.5689], ["H", "2i", 0.4803, 0.9631, 0.1753], ["H", "2i", 0.4964, 0.5557, 0.6745], ["Pt", "2i", 0.2084, 0.6356, 0.1008], ["C", "2i", 0.006, 0.8246, 0.7579], ["C", "2i", 0.0088, 0.5619, 0.6675], ["C", "2i", 0.0794, 0.3191, 0.1739], ["C", "2i", 0.092, 0.8345, 0.6418], ["C", "2i", 0.0935, 0.7004, 0.5955], ["C", "2i", 0.3302, 0.511, 0.8914], ["C", "2i", 0.3376, 0.3166, 0.5386], ["C", "2i", 0.4038, 0.0664, 0.3252], ["C", "2i", 0.4094, 0.2021, 0.3693], ["C", "2i", 0.4142, 0.6598, 0.8236], ["C", "2i", 0.4187, 0.7986, 0.8669], ["C", "2i", 0.487, 0.067, 0.2102], ["C", "2i", 0.4991, 0.3363, 0.2957], ["O", "2i", 0.1973, 0.1454, 0.901], ["O", "2i", 0.3194, 0.1915, 0.4822], ["O", "2i", 0.3424, 0.8137, 0.9748], ["Cl", "2i", 0.1642, 0.8058, 0.2266]], "relaxed_in": "r²SCAN+rVV10", "starting_structure": "a measured one from the Crystallography Open Database"}, "ground_state": {"method": "r²SCAN+rVV10", "program": "dft", "energy_above_hull_meV_per_atom": 241, "magnetic_order": "none"}, "notes_on_the_results": {"notes": ["In 10²¹ V/m², Vzz comes out as +9.54 (asymmetry 0.63) at Pt. That isn't given as a value, since it's what is left of large parts that cancel, on which our codes have disagreed.", "By Löwdin's projections, Cl's p orbital along the axis of Vzz holds 1.66 electrons, and the two across it 1.94 each on average. These counts move charge from anions to cations, so they compare only between sites with like neighbours, and to about 0.03 electron. In our tests such counts followed large changes of a gradient, but not always those of about 10%.", "Where the asymmetry is near 1, Vzz's sign and axis say little."]}, "run_times": {"this_property": ["r²SCAN+rVV10 single point with electric field gradients (70 atoms, 75 k-points): 20 s on 16 vCPUs (AMD EPYC).", "r²SCAN+rVV10 single point (70 atoms, 75 k-points): 80 s on 16 vCPUs (Intel Xeon).", "Together these used 27 vCPU-minutes."]}}